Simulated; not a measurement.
{"formula": "Cs4Hg3Cl10", "space_group": "I4/mmm", "property": "electric field gradients and quadrupole couplings", "method": {"name": "r²SCAN+rVV10", "program": "dft", "known_error": "These runs use's own PAW data, which differ from the ground state's."}, "notes": ["The gradients are for atoms at rest. Vzz is the tensor's principal value of largest size. A coupling is the size of eQVzz/h, for the isotope's tabulated quadrupole moment Q (Stone, IAEA, INDC(NDS)-0833, 2021). A site's number counts its element's sites in the structure's order.", "Spin–orbit coupling is left out, which can move the gradients at and beside Hg. In our tests it moved some heavy elements' by next to nothing, and Bi's in Bi₂Se₃ by over half."], "caution": "The crystal's structure or ground state is in some doubt; see the notes after the results.", "values": {"sites": {"Cs1": {"Vzz_1e21_V_per_m2": -1.94, "asymmetry": 0.0, "isotope": "133Cs", "quadrupole_coupling_size_MHz": 0.161, "highest_NQR_line_MHz": 0.035}, "Cs2": {"Vzz_1e21_V_per_m2": 0.58, "asymmetry": 0.0, "isotope": "133Cs", "quadrupole_coupling_size_MHz": 0.048, "highest_NQR_line_MHz": 0.01}, "Hg1": {"Vzz_1e21_V_per_m2": -1.93, "asymmetry": 0.0, "Vzz_axis": "along c (towards a neighbouring Cl)", "isotope": "201Hg", "quadrupole_coupling_size_MHz": 18.1, "highest_NQR_line_MHz": 9.05}, "Hg2": {"Vzz_1e21_V_per_m2": -5.26, "asymmetry": 0.0, "Vzz_axis": "along c (towards a neighbouring Cl)", "isotope": "201Hg", "quadrupole_coupling_size_MHz": 49.2, "highest_NQR_line_MHz": 24.6}, "Cl1": {"Vzz_1e21_V_per_m2": 16.2, "asymmetry": 0.03, "isotope": "35Cl", "quadrupole_coupling_size_MHz": 32.1, "highest_NQR_line_MHz": 16.0}, "Cl2": {"Vzz_1e21_V_per_m2": 16.8, "asymmetry": 0.0, "isotope": "35Cl", "quadrupole_coupling_size_MHz": 33.2, "highest_NQR_line_MHz": 16.6}, "Cl3": {"Vzz_1e21_V_per_m2": 11.3, "asymmetry": 0.0, "isotope": "35Cl", "quadrupole_coupling_size_MHz": 22.2, "highest_NQR_line_MHz": 11.1}, "Cl4": {"Vzz_1e21_V_per_m2": 15.2, "asymmetry": 0.04, "isotope": "35Cl", "quadrupole_coupling_size_MHz": 30.0, "highest_NQR_line_MHz": 15.0}}}, "structure": {"cell": {"a": 5.302, "c": 37.643}, "sites": [["Cs", "4e", 0, 0, 0.3012], ["Cs", "4e", 0, 0, 0.4322], ["Hg", "2a", 0, 0, 0], ["Hg", "4e", 0, 0, 0.1412], ["Cl", "4c", 0, 0.5, 0], ["Cl", "4e", 0, 0, 0.07], ["Cl", "4e", 0, 0, 0.2101], ["Cl", "8g", 0, 0.5, 0.1368]], "relaxed_in": "r²SCAN+rVV10", "starting_structure": "a calculated one from the Alexandria database"}, "ground_state": {"method": "r²SCAN+rVV10", "program": "dft", "energy_above_hull_meV_per_atom": 1, "magnetic_order": "none"}, "notes_on_the_results": {"notes": ["We haven't compared a gradient at Hg1 and Hg2 with measurement, so the known error doesn't cover it.", "The remaining notes are on the crystal's structure and ground state.", "In r²SCAN+rVV10, a gap as narrow as this crystal's is often half the real one, or less."]}, "run_times": {"this_property": ["r²SCAN+rVV10 single point with electric field gradients (17 atoms, 81 k-points): 15 s on 4 vCPUs (Intel Xeon)."]}}